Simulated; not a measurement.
{"formula": "MgHfRhIr", "space_group": "F-43m", "property": "Mössbauer parameters", "of": {"nucleus": "193Ir"}, "method": {"name": "r²SCAN", "program": "dft", "known_error": "In our tests its isomer shifts missed 7 measured ones by 0.12 mm/s on average, of a range of 2.5, but none was in an alloy."}, "notes": ["The parameters are for atoms at rest. They are calculated with harder PAW data than usual. Velocities are for the γ ray of 73 keV.", "The isomer shift is against Ir metal, from the density at the nucleus by a straight line that is fitted to the measured shifts of 7 sites. So few sites make the known error itself unsure, and five of them are complex ions, which we calculated in salts of our own choice.", "The values leave out spin–orbit coupling."], "structure": {"cell": {"a": 6.34}, "sites": [["Mg", "4a", 0, 0, 0], ["Hf", "4b", 0.5, 0.5, 0.5], ["Rh", "4c", 0.25, 0.25, 0.25], ["Ir", "4d", 0.75, 0.75, 0.75]], "relaxed_in": "r²SCAN", "starting_structure": "a calculated one from the Open Quantum Materials Database"}, "values": {"sites": {"Ir": {"isomer_shift_mm_per_s": 0.72, "quadrupole_splitting_mm_per_s": 0}}}, "ground_state": {"method": "r²SCAN", "program": "dft", "energy_above_hull_meV_per_atom": 0, "magnetic_order": "none"}, "notes_on_the_results": {"notes": ["By Löwdin's projections, Ir's d orbitals hold 8.24 electrons. These counts move charge from anions to cations, so they compare only between sites with like neighbours, and to about 0.03 electron."]}, "run_times": {"this_property": ["r²SCAN single point with electric field gradients, 2 runs (4 atoms, 800 eV cutoff): 46 s (18×18×18 k-mesh) and 1.9 min (25×25×25 k-mesh) on 4 vCPUs (AMD EPYC).", "r²SCAN single point (4 atoms, 15×15×15 k-mesh): 17 s on 4 vCPUs (AMD EPYC).", "Together these used 12 vCPU-minutes."]}}